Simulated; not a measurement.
{"formula": "Rb2Ba(SeO3)2", "space_group": "R-3m", "property": "band gap", "method": {"name": "HSE06, without phonons or spin–orbit coupling, but for the values that name the coupling", "program": "dft", "known_error": "In our tests on crystals other than halides to which it gave 4 to 6 eV, HSE06 missed 14 measured band gaps by 0.4 eV on average, nearly always too narrow, and 28 edges of absorption by as much, either way."}, "notes": ["Coordinates of k are in the reciprocal axes of the conventional cell."], "values": {"band_gap_eV": 5.23, "gap_type": "indirect, but nearly direct", "valence_top_at": "Γ", "conduction_bottom_at": "zone-boundary point k = (0.5, 0, 0.5)", "least_direct_gap_eV": 5.25, "least_direct_gap_at": "Γ", "band_gap_with_spin_orbit_eV": 5.23}, "structure": {"cell": {"a": 6.393, "c": 24.996}, "sites": [["Rb", "6c", 0, 0, 0.2816], ["Ba", "3a", 0, 0, 0], ["Se", "6c", 0, 0, 0.4201], ["O", "18h", 0.1374, 0.8626, 0.61]], "relaxed_in": "r²SCAN+rVV10", "starting_structure": "a calculated one from the Alexandria database"}, "ground_state": {"method": "r²SCAN+rVV10", "program": "dft", "energy_above_hull_meV_per_atom": 94, "band_gap_eV": 4.37, "magnetic_order": "none"}, "notes_on_the_results": {"notes": ["Spin–orbit coupling doesn't change the gap in r²SCAN on this structure, and so is taken not to change HSE06's."]}, "run_times": {"this_property": ["HSE06 single point with band energies (11 atoms, 25 k-points, bands at 4 k-points): 16 s on 16 vCPUs (Intel Xeon).", "r²SCAN single point, 2 runs (11 atoms): 7 s (36 k-points) and 13 s (196 k-points) on 4 vCPUs (Intel Xeon).", "r²SCAN single point with band energies, 3 runs (11 atoms, 36 k-points): from 11 s (bands at 11 k-points) to 21 s (bands at 46 k-points) on 4 vCPUs (Intel Xeon), summing to 45 s.", "r²SCAN+SOC single point with band energies (11 atoms, 36 k-points, with a search for the band edges over many further k-points): 11 s on 16 vCPUs (Intel Xeon).", "Together these used 12 vCPU-minutes.", "Of these, the runs added for a study of the band edges with spin–orbit coupling (methods run: r²SCAN, r²SCAN+SOC) used 7.3 vCPU-minutes.", "A calculation may also rest on runs that weren't added for it."]}}